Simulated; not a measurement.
{"formula": "NaMnVO4", "space_group": "Pnma", "property": "relaxed structure and formation energy", "method": {"name": "r²SCAN+U (U = 1.7 eV on Mn and 1 eV on V)", "program": "dft", "known_error": "On oxides and halides with a U in our tests, it missed measured formation enthalpies by 0.03 eV per atom and volumes by 1% on average. Its competing phases and elements may have used any of our builds. Put on one zero, their energies agreed within 0.13 meV per atom in nine of ten, but about one magnetic run in fifty ended in another state."}, "notes": ["A learned potential took the relaxation's first steps, and DFT finished it. No distortion of lower symmetry was looked for, except any that an order of spins or orbitals brings, so the crystal may be unstable against one.", "The hull is built from a list of measured and predicted phases of these elements, in the same method. Most of those were relaxed by a learned potential and then loosely by DFT, which in a few left the potential's cell as it was.", "The energies of the metals with a U, and of O₂, F₂ and Cl₂, each have a shift that is fitted to measured formation enthalpies.", "A label such as O1 counts that element's sites, in the structure's order.", "The formation energy is relative to bcc Na, Mn's fitted energy, V's fitted energy and O₂'s fitted energy.", "Our list of phases has no other structure of this formula, so none was compared.", "Its gap is called direct or indirect in the zone of the magnetic cell, which is twice as large as the crystal's primitive cell and folds its bands.", "In our tests on oxides of divalent Mn or Ni, the gap in r²SCAN with a U was mostly too narrow, by up to 1.8 eV.", "r²SCAN+U can choose the wrong magnetic order, or give one to a crystal that really has none."], "values": {"formation_energy_eV_per_atom": -2.327, "energy_above_hull_meV_per_atom": 0, "band_gap_eV": 2.55, "gap_is_direct": false, "least_direct_gap_eV": 2.59, "density_g_per_cm3": 3.7, "volume_Å3_per_atom": 12.37, "magnetic_order": "antiferromagnetic", "kind_of_order_is_decided_in_this_method": true, "net_moment_μB_per_formula_unit": 0.0, "dimensions_of_bonding": 3, "is_polar": false, "nearest_neighbours_Å": {"V–O": 1.69, "Mn–O": 2.08, "Na–O": 2.27}, "neighbours": {"Na": "8 O (4 at 2.27 to 2.43 and 4 at 2.89 to 3.01 Å) [2 more O at 3.20 Å]", "Mn": "6 O (2 at 2.08, 2 at 2.18 and 2 at 2.35 Å) [MnO₆ octahedron, uneven bonds, angles 78 to 102°]", "V": "4 O (2 at 1.69, 1 at 1.73 and 1 at 1.75 Å) [VO₄ tetrahedron, angles 106 to 115°]", "O1": "1 V at 1.75 Å, 2 Mn at 2.18 Å and 2 Na at 2.40 and 2.89 Å", "O2": "1 V at 1.73 Å, 2 Mn at 2.35 Å and 2 Na at 2.43 and 2.96 Å", "O3": "1 V at 1.69 Å, 1 Mn at 2.08 Å and 2 Na at 2.27 and 3.01 Å"}, "shortest_distances_of_other_pairs_Å": {"Na–V": 3.09, "Na–Mn": 3.39, "Mn–Mn": 3.43, "Mn–V": 3.5}, "lowest_mixture_of_other_formulas": [{"formula": "NaMn4V3O12", "space_group": "I-42d", "share_of_atoms": 0.714, "formation_energy_eV_per_atom": -2.323, "structure_is_by_analogy": true}, {"formula": "Na3VO4", "space_group": "Pmn2_1", "share_of_atoms": 0.286, "formation_energy_eV_per_atom": -2.288, "structure_is_from": "the Materials Project"}], "energy_above_that_mixture_meV_per_atom": -14}, "measured": ["Measured at 293 K: a = 9.563 Å, b = 6.882 Å and c = 5.316 Å (Inorganic Chemistry, 2010; COD 4316549). The relaxed volume is 1.0% smaller. In the measured cell, the relaxed fractional coordinates put every atom within 0.02 Å of its measured place.", "Measured: volume 12.49 Å³/atom (293 K, diffraction)."], "structure": {"cell": {"a": 9.549, "b": 6.856, "c": 5.29}, "sites": [["Na", "4c", 0.1472, 0.25, 0.4859], ["Mn", "4a", 0, 0, 0], ["V", "4c", 0.3199, 0.25, 0.9801], ["O", "4c", 0.1375, 0.25, 0.9396], ["O", "4c", 0.3774, 0.25, 0.2911], ["O", "8d", 0.1149, 0.5535, 0.3265]], "relaxed_in": "r²SCAN+U (U = 1.7 eV on Mn and 1 eV on V)", "before_relaxation": {"source": "a measured one from the Crystallography Open Database", "space_group": "Pnma", "cell": {"a": 9.563, "b": 6.882, "c": 5.316}, "sites": [["Na", "4c", 0.1462, 0.25, 0.4865], ["Mn", "4a", 0, 0, 0], ["V", "4c", 0.3191, 0.25, 0.9796], ["O", "4c", 0.1366, 0.25, 0.9415], ["O", "4c", 0.3769, 0.25, 0.2888], ["O", "8d", 0.1161, 0.5546, 0.3277]]}}, "notes_on_the_results": {"notes": ["Through its 8 O, Na shares faces with 2 Mn and 1 V, edges with 2 Na, 2 Mn and 1 V, and corners with 4 Na, 2 Mn and 3 V. Through its 6 O, Mn shares faces with 2 Na, edges with 2 Na and 2 Mn, and corners with 2 Na and 6 V. Through its 4 O, V shares a face with 1 Na, an edge with 1 Na, and corners with 3 Na and 6 Mn.", "The relaxed crystal is itself among the listed phases, and the Materials Project or the COD lists a sample in its space group.", "Occupations of the d shells' natural orbitals, out of 1 for each spin, with U = 1.7 eV on Mn and 1 eV on V: Mn, majority 1.00, 0.99 × 2, 0.98, 0.96 and minority 0.10, 0.07, 0.03 × 2, 0.02; V, 0.36, 0.35, 0.34, 0.30, 0.29 in both spins."]}, "run_times": {"relaxation_and_ground_state": ["The learned potential PET-OMat, first guess at the structure, which DFT may not use (28 atoms): 15 s on 4 vCPUs (AMD EPYC).", "r²SCAN+U single point, 17 runs (spin-polarised): from 11 s (28 atoms, 36 k-points, light settings) to 70 s (56 atoms, 60 k-points) on 16 vCPUs (AMD EPYC), summing to 6.8 min.", "r²SCAN+U single point, 4 runs (28 atoms, spin-polarised): from 28 s (36 k-points, light settings) to 82 s (120 k-points) on 4 vCPUs, summing to 3.0 min.", "r²SCAN+U relaxation (28 atoms, 36 k-points, spin-polarised, 6 steps): 23 s on 16 vCPUs (AMD EPYC).", "r²SCAN+U single point with band energies, 2 runs (56 atoms, 60 k-points, spin-polarised): 2.3 min (bands at 25 k-points) and 3.6 min (bands at 41 k-points) on 16 vCPUs (Intel Xeon).", "r²SCAN+U single point with band energies (56 atoms, 60 k-points, bands at 11 k-points, spin-polarised): 5 s on one H100 GPU.", "Together these used 3.7 vCPU-hours and 5 s of an H100."]}}